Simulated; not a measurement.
{"formula": "SrCa5O6", "space_group": "C2/m", "property": "surface energy and band edges", "of": {"face": "(1 1 1)", "termination": "Ca2O2, with SrCaO2 at 1.08 Å beneath it as cut"}, "method": {"name": "r²SCAN on a slab, with HSE06 for the band edges that are marked so", "program": "dft", "known_error": "In our tests on ten faces, ionisation energies were on average 0.4 eV off in HSE06 and 0.8 in r²SCAN, and up to 1.1 and 1.7 too low (MgO), and seven faces' affinities 0.3 and 0.4 eV off on average, and up to 0.9 and 1.2; the surface energy is untested."}, "notes": ["The band edges are the crystal's own, and leave out the face's states in the gap.", "The cut breaks 18.9 Ca–O (2.35 to 2.45 Å) and 3.8 Sr–O (2.49 Å) bonds per nm², for the two new faces together.", "The slab is bare and stoichiometric. A learned potential (PET-OMat) chose its cut and starting positions, from which r²SCAN relaxed it, with its middle held. A reconstruction may have been missed.", "The remaining notes are on the crystal's structure and ground state.", "The gap in r²SCAN is typically 20 to 30% too narrow, by our tests."], "caution": "Some of these results are doubtful; see the notes after them.", "values": {"surface_energy_J_per_m2": 1.21, "ionisation_energy_eV": 4.28, "electron_affinity_eV": 0.18, "ionisation_energy_hse06_eV": 4.9, "electron_affinity_hse06_eV": -0.29, "gap_at_face_eV": 3.17, "filled_surface_states_above_valence_top_eV": 0.15, "empty_surface_states_below_conduction_bottom_eV": 0.79, "tensile_surface_stress_averaged_over_directions_N_per_m": 0.7, "outer_atoms_move_out_from_slab_middle_A": {"O": -0.1, "Ca": -0.13}}, "structure": {"cell": {"a": 5.954, "b": 10.314, "c": 5.949, "beta": 109.48}, "sites": [["Sr", "2a", 0, 0, 0], ["Ca", "2d", 0, 0.5, 0.5], ["Ca", "4g", 0, 0.3334, 0], ["Ca", "4h", 0, 0.1683, 0.5], ["O", "4i", 0.2582, 0, 0.7435], ["O", "8j", 0.2433, 0.3281, 0.7462]], "relaxed_in": "r²SCAN", "starting_structure": "a calculated one from the Alexandria database", "slab": {"atoms": 72, "thickness_A": 19.6, "surface_cell": {"a": 5.95, "b": 9.09, "gamma": 77.4}}}, "ground_state": {"method": "r²SCAN", "program": "dft", "energy_above_hull_meV_per_atom": 19, "magnetic_order": "none"}, "notes_on_the_results": {"notes": ["The lowest of the face's empty states lies only 0.96 eV under the vacuum level, and so may reach well outside the face.", "Another cut of this face gives 1.17 J/m², as the mean of its two sides."]}, "run_times": {"this_property": ["The learned potential PET-OMat, first guess at the structure, which DFT may not use (12 atoms): 18 s on 4 vCPUs (AMD EPYC).", "The learned potential PET-OMat, screening and relaxations of candidate slabs, 3 runs (at most 128 atoms): from 33 s (1 face) to 4.5 min (17 faces) on 16 vCPUs (AMD EPYC), summing to 5.7 min.", "r²SCAN relaxation in a fixed cell, 8 runs (6 k-points, cell with vacuum): from 22 s (72 atoms, 4 steps) to 52 s (72 atoms, 5 steps) on 16 vCPUs (AMD EPYC), summing to 4.4 min.", "r²SCAN single point, 13 runs (cell with vacuum): from 15 s (60 atoms, 4 k-points) to 78 s (72 atoms, 12 k-points) on 16 vCPUs (AMD EPYC), summing to 8.4 min.", "r²SCAN single point, 3 runs (12 atoms): from 9 s (60 k-points) to 14 s (96 k-points) on 4 vCPUs (AMD EPYC), summing to 35 s.", "r²SCAN single point with band energies, 4 runs (cell with vacuum): from 96 s to 2.8 min (both of those: 72 atoms, 12 k-points, bands at 22 k-points) on 16 vCPUs (AMD EPYC), summing to 8.0 min.", "r²SCAN single point with band energies (12 atoms, 36 k-points, bands at 1 k-point): 8 s on 4 vCPUs (AMD EPYC).", "HSE06 single point with band energies (12 atoms, 36 k-points, bands at 1 k-point): 15 s on 16 vCPUs (AMD EPYC).", "HSE06 single point, 4 runs (cell with vacuum): from 12 min (48 atoms, 6 k-points) to 66 min (60 atoms, 4 k-points) on 16 vCPUs (AMD EPYC), summing to 2.4 h.", "Together these used 46 vCPU-hours.", "These runs were for 4 cuts of its faces together."]}}